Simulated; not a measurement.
{"formula": "CsCeTa2O7", "space_group": "P4/mmm", "property": "relaxed structure and formation energy", "method": {"name": "r²SCAN+U (U = 1 eV on Ce)", "program": "dft", "known_error": "On oxides and halides of Ce and uranium in our tests, it missed measured formation enthalpies by 0.04 eV per atom on average."}, "notes": ["A learned potential took the relaxation's first steps, and DFT finished it. No distortion of lower symmetry was looked for, except any that an order of spins or orbitals brings, so the crystal may be unstable against one.", "The values with spin–orbit coupling rest on a further run, with no atom moved and the spins started along c. All the others leave it out.", "The hull is built from a list of measured and predicted phases of these elements, in the same method. Most of those were relaxed by a learned potential and then loosely by DFT, which in a few left the potential's cell as it was.", "The energies of the metals with a U, and of O₂, F₂ and Cl₂, each have a shift that is fitted to measured formation enthalpies.", "A label such as O1 counts that element's sites, in the structure's order.", "The formation energy is relative to bcc Cs, Ce's fitted energy, bcc Ta and O₂'s fitted energy.", "Our list of phases has no other structure of this formula, so none was compared.", "The electrons with a U may settle in several states, and this is the lowest that a search found in this cell. The moment on Ce is the spin alone, without the orbital moment, which opposes the spin and is usually larger.", "Its gap is called direct or indirect in the zone of the magnetic cell, which is twice as large as the crystal's primitive cell and folds its bands.", "The formation energy isn't corrected for spin–orbit coupling.", "In our tests on UO₂, CeO₂ and CeF₃, the gap in r²SCAN+U was about 1 to 3 eV too narrow (against the measured gaps in Chen and Kaltsoyannis, J. Phys. Chem. C 126, 11426, 2022; Lukens et al., Chemical Science, 2023; and Itoh et al., Journal of Luminescence, 2009).", "r²SCAN+U can choose the wrong magnetic order, or give one to a crystal that really has none."], "structure": {"cell": {"a": 3.892, "c": 11.38}, "sites": [["Cs", "1a", 0, 0, 0], ["Ce", "1b", 0, 0, 0.5], ["Ta", "2h", 0.5, 0.5, 0.3028], ["O", "1d", 0.5, 0.5, 0.5], ["O", "2h", 0.5, 0.5, 0.1461], ["O", "4i", 0, 0.5, 0.34]], "relaxed_in": "r²SCAN+U (U = 1 eV on Ce)", "before_relaxation": {"source": "a calculated one, made by putting other elements into a structure from the Materials Project or the Crystallography Open Database and relaxing it with the learned potential PET-OMat", "space_group": "P4/mmm", "cell": {"a": 3.928, "c": 11.463}, "sites": [["Cs", "1a", 0, 0, 0], ["Ce", "1b", 0, 0, 0.5], ["Ta", "2h", 0.5, 0.5, 0.3054], ["O", "1d", 0.5, 0.5, 0.5], ["O", "2h", 0.5, 0.5, 0.148], ["O", "4i", 0, 0.5, 0.3425]]}}, "values": {"formation_energy_eV_per_atom": -3.293, "energy_above_hull_meV_per_atom": 15, "band_gap_eV": 1.25, "gap_is_direct": false, "least_direct_gap_eV": 1.28, "density_g_per_cm3": 7.19, "volume_Å3_per_atom": 15.68, "magnetic_order": "antiferromagnetic", "kind_of_order_is_decided_in_this_method": true, "net_moment_μB_per_formula_unit": 0.0, "band_gap_with_spin_orbit_eV": 1.21, "dimensions_of_bonding": 3, "is_polar": false, "nearest_neighbours_Å": {"Ta–O": 1.78, "Ce–O": 2.67, "Cs–O": 3.22}, "neighbours": {"Cs": "8 O at 3.22 Å [CsO₈ cube]", "Ce": "12 O (8 at 2.67 and 4 at 2.75 Å) [CeO₁₂ cuboctahedron]", "Ta": "6 O (1 at 1.78, 4 at 1.99 and 1 at 2.24 Å) [TaO₆ octahedron, uneven bonds, angles 78 to 102°]", "O1": "2 Ta at 2.24 Å (180° apart) and 4 Ce at 2.75 Å", "O2": "1 Ta at 1.78 Å and 4 Cs at 3.22 Å", "O3": "2 Ta at 1.99 Å (155° apart) and 2 Ce at 2.67 Å"}, "shortest_distances_of_other_pairs_Å": {"Ce–Ta": 3.55, "Cs–Cs": 3.89, "Ce–Ce": 3.89, "Ta–Ta": 3.89}, "lowest_mixture_of_other_formulas": [{"formula": "CeTaO4", "space_group": "P2_1/c", "share_of_atoms": 0.545, "formation_energy_eV_per_atom": -3.61, "structure_is_from": "the Materials Project"}, {"formula": "Cs8Ta6O19", "space_group": "I4/m", "share_of_atoms": 0.273, "formation_energy_eV_per_atom": -2.856, "structure_is_from": "the Materials Project"}, {"formula": "Cs3Ta5O14", "space_group": "Pbam", "share_of_atoms": 0.182, "formation_energy_eV_per_atom": -3.08, "structure_is_from": "the Materials Project"}], "energy_above_that_mixture_meV_per_atom": 15}, "notes_on_the_results": {"notes": ["Through its 12 O, Ce shares faces with 4 Ce and 8 Ta, and corners with 4 Ce. Through its 6 O, Ta shares faces with 4 Ce, and corners with 5 Ta (Ta–O–Ta 155 to 180°). That count leaves out Cs.", "Occupations of the f shells' natural orbitals, out of 1 for each spin, with U = 1 eV on Ce: Ce, majority 0.99, 0.03 × 3, 0.01 × 3 and minority 0.03, 0.02 × 2, 0.01 × 4."]}, "run_times": {"relaxation_and_ground_state": ["r²SCAN+U single point, 17 runs: from 6 s (11 atoms, 32 k-points, light settings) to 59 s (11 atoms, 256 k-points, spin-polarised) on 4 vCPUs (Intel Xeon), summing to 7.1 min.", "r²SCAN+U single point (22 atoms, 128 k-points, spin-polarised): 37 s on 16 vCPUs (Intel Xeon).", "r²SCAN+U search for the lowest filling of the orbitals, 2 runs (spin-polarised, light settings): 11 s (22 atoms, 8 k-points) and 18 s (11 atoms, 16 k-points) on 4 vCPUs (Intel Xeon).", "r²SCAN+U relaxation (11 atoms, 50 k-points, spin-polarised, 5 steps): 71 s on 4 vCPUs (Intel Xeon).", "r²SCAN+U single point with band energies, 2 runs (22 atoms, 128 k-points, spin-polarised): 19 s (bands at 14 k-points) and 33 s (bands at 26 k-points) on 16 vCPUs.", "r²SCAN+U single point with band energies (22 atoms, 16 k-points, bands at 10 k-points, spin-polarised): 44 s on 4 vCPUs (Intel Xeon).", "r²SCAN+U+SOC single point with band energies (22 atoms, 16 k-points, bands at 10 k-points): 2.3 min on 16 vCPUs (Intel Xeon).", "Together these used 98 vCPU-minutes."]}}